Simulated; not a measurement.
{"formula": "KAcCoO4", "space_group": "P2_1/m", "property": "magnetic ordering temperature, exchange couplings and magnons", "method": {"name": "r²SCAN+U (U = 2.3 eV on Co) fit to collinear orders' energies, with a classical Monte Carlo", "program": "The DFT code and UppASD 6.0.2", "known_error": "On oxides and fluorides with a U it was mostly too low, and came within a quarter of the measured ordering temperature for 7 of 9 in our first test but only 1 of 11 in a second, where it gave 0.1 to 2 times the measured one, and it was far too high for a ferromagnetic iodide."}, "notes": ["These values belong to the calculated collinear order, which may well not be the real one, and another order would have others.", "The couplings are from the energies of collinear orders, with the relaxed crystal held. 17 runs were made, in cells of up to 28 atoms. The k-meshes have 16 to 36 points.", "The model leaves out anisotropy, which can hold a collinear order against a small gain.", "The Curie–Weiss temperature is much rougher than an ordering temperature, and can have the wrong sign where couplings compete.", "A coupling's neighbours are the number of such pairs that an atom of its first site has, on average.", "With the same couplings, quantum spins S would have mean-field and Curie–Weiss temperatures (S + 1)/S times as large as these classical ones.", "With a U the couplings and magnons may still be too strong. Classical spins order too low, which can hide that in the temperature.", "The values leave out spin–orbit coupling.", "The remaining notes are on the crystal's structure and ground state.", "In our tests on oxides, the gap in r²SCAN with a U missed measured ones by 0.5 eV on average, and was about as often too wide as too narrow.", "r²SCAN+U can choose the wrong magnetic order, or give one to a crystal that really has none."], "caution": "Some of these results are doubtful; see the notes after them.", "values": {"neel_temperature_K": null, "mean_field_temperature_K": null, "curie_weiss_temperature_K": -8.5, "model_keeps_the_order": false, "magnon_bandwidth_meV": null, "mean_spins_with_what_they_induce_μB": {"Co": 5.0}, "chief_couplings": [{"pair": "Co–Co", "distance_Å": 4.6, "neighbours": 2, "spins": "half opposed", "J_meV": 3.54}, {"pair": "Co–Co", "distance_Å": 5.3, "neighbours": 2, "spins": "half opposed", "J_meV": -0.33}, {"pair": "Co–Co", "distance_Å": 5.72, "neighbours": 2, "spins": "opposed", "J_meV": -4.48}, {"pair": "Co–Co", "distance_Å": 6.34, "neighbours": 2, "spins": "parallel", "J_meV": 0.4}, {"pair": "Co–Co", "distance_Å": 6.6, "neighbours": 2, "spins": "half opposed", "J_meV": -0.05}, {"pair": "Co–Co", "distance_Å": 7.92, "neighbours": 2, "spins": "parallel", "J_meV": -0.17}]}, "structure": {"cell": {"a": 6.341, "b": 5.716, "c": 7.92, "beta": 88.31}, "sites": [["K", "2e", 0.0945, 0.25, 0.3637], ["Co", "2e", 0.7985, 0.25, 0.8438], ["Ac", "2e", 0.293, 0.25, 0.9201], ["O", "2e", 0.9073, 0.25, 0.0504], ["O", "2e", 1.0175, 0.25, 0.6968], ["O", "4f", 0.3784, 0.5064, 0.1661]], "relaxed_in": "r²SCAN+U (U = 2.3 eV on Co)", "starting_structure": "a calculated one from the Alexandria database"}, "ground_state": {"method": "r²SCAN+U", "program": "dft", "energy_above_hull_meV_per_atom": 103, "magnetic_order": "antiferromagnetic"}, "notes_on_the_results": {"notes": ["They are fitted to E = −Σ J e·e over pairs of unit vectors, so a positive J favours parallel spins. There are 7 couplings, out to 7.9 Å, which take in those of longer bonds. Of the couplings, 1 is too small to tell from none, and taken as none. The fit misses the energies by 0.01 meV per spin, where those energies span 14 meV per spin.", "All of one atom's couplings add up to: Co +9.42 meV. In such a sum each counts as positive where it favours this order. In the model, parallel spins lie 5.8 meV per spin above this order, with the structure held.", "Cooled in UppASD, the model ends in a spiral or canted state, 0.64 meV per spin below this order. That gain is 12.0% of the cooled state's energy. In that state the Co–Co pairs at 4.60 Å that are opposed in this order have a mean cosine of +0.17, and the Co–Co pairs at 4.60 Å that are parallel in this order have a mean cosine of +0.17.", "In a classical Monte Carlo (UppASD) the cooled state orders at 15 K, against 41 K in mean field. Since that state isn't the collinear order that was calculated, neither of its temperatures is given as a value."]}, "run_times": {"this_property": ["r²SCAN+U single point, 15 runs (28 atoms, spin-polarised): from 17 s to 59 s (both of those: 18 k-points) on 16 vCPUs (Intel Xeon), summing to 8.4 min.", "r²SCAN+U single point, 2 runs (14 atoms, 36 k-points, spin-polarised): 40 to 56 s each on 4 vCPUs (Intel Xeon).", "UppASD, classical Heisenberg Monte Carlo temperature scan with the model's ground state (4 spins and 24 couplings per cell, supercells of some thousands of spins): 27 s on 16 vCPUs (AMD EPYC).", "Together these used 2.5 vCPU-hours."]}}